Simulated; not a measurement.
{"formula": "Ca2Ir5InSi2", "space_group": "P4/mbm", "property": "Mössbauer parameters", "of": {"nucleus": "193Ir"}, "method": {"name": "r²SCAN", "program": "dft", "known_error": "These runs use's own PAW data, which differ from the ground state's."}, "notes": ["Spin–orbit coupling is left out, which can move the gradients at and beside Ir and In. In our tests it moved some heavy elements' by next to nothing, and Bi's in Bi₂Se₃ by over half."], "structure": {"cell": {"a": 9.883, "c": 3.404}, "sites": [["Ca", "4g", 0.1749, 0.6749, 0], ["Ir", "2c", 0, 0.5, 0.5], ["Ir", "8j", 0.0687, 0.2172, 0.5], ["In", "2a", 0, 0, 0], ["Si", "4g", 0.3759, 0.8759, 0]], "relaxed_in": "r²SCAN", "starting_structure": "a calculated one from the Alexandria database"}, "values": {"sites": {"Ir1": {"isomer_shift_mm_per_s": 0.07, "quadrupole_splitting_mm_per_s": 2.38, "Vzz_1e21_V_per_m2": 14.2, "asymmetry": 0.75, "Vzz_axis": "along c"}, "Ir2": {"isomer_shift_mm_per_s": -0.59, "quadrupole_splitting_mm_per_s": 1.58, "Vzz_1e21_V_per_m2": 9.73, "asymmetry": 0.57, "Vzz_axis": "along c"}}, "mean_isomer_shift_mm_per_s": -0.46}, "ground_state": {"method": "r²SCAN", "program": "dft", "energy_above_hull_meV_per_atom": 86, "magnetic_order": "none"}, "notes_on_the_results": {"notes": ["The parameters are for atoms at rest. Velocities are for the γ ray of 73 keV. The splitting has the sign of eQVzz, for the ground level's tabulated quadrupole moment Q of +751 mb (Stone, IAEA, INDC(NDS)-0833, 2021). A site's number counts its element's sites in the structure's order.", "By Löwdin's projections in the DFT code, Ir1's d orbitals hold 8.16 electrons, and dxy + dx²−y² − (dxz + dyz)/2 − dz² is +0.01, with z along the axis of Vzz; Ir2's d orbitals hold 8.19 electrons, and dxy + dx²−y² − (dxz + dyz)/2 − dz² is +0.02, with z along the axis of Vzz. These counts move charge from anions to cations, so they compare only between sites with like neighbours, and to about 0.03 electron. A positive imbalance makes Vzz more positive, but uneven p orbitals, which aren't counted, often outweigh it.", "The isomer shift is against Ir metal, from the density at the nucleus by a straight line that is fitted to the measured shifts of 7 sites. So few sites make the known error itself unsure, and five of them are complex ions, which we calculated in salts of our own choice."]}, "run_times": {"this_property": ["r²SCAN single point with electric field gradients (20 atoms, 550 k-points): 2.4 min on 4 vCPUs (Intel Xeon).", "r²SCAN single point with electric field gradients on a coarser k-mesh as a check (20 atoms, 256 k-points): 57 s on 4 vCPUs (Intel Xeon).", "r²SCAN single point (20 atoms, 256 k-points): 18 s on 16 vCPUs (Intel Xeon).", "Together these used 18 vCPU-minutes."]}}